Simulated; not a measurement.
{"formula": "Rb2KCdBr5", "space_group": "I4/mcm", "property": "effective masses", "method": {"name": "r²SCAN+rVV10 without spin–orbit coupling or phonons, as the bare bands' conductivity masses, averaged over each edge's carriers at 300 K", "program": "The DFT code and BoltzTraP2 26.3.1", "known_error": "We have no test on bands as narrow as its holes', whose masses depend strongly on the functional, and whose real carriers often hop as small polarons, while in our tests the electrons' masses of 12 semiconductors were 8% off HSE06's."}, "notes": ["A carrier's mass is the harmonic mean over directions.", "The distance to the next band is the least at one k-point, among the states within 0.1 eV of the edge.", "A density-of-states mass gives the effective density of states at 300 K, and can lie under the conductivity mass where a band isn't parabolic.", "Coordinates of k are in the reciprocal axes of the conventional cell.", "The remaining notes are on the crystal's structure and ground state.", "The gap of a halide in r²SCAN+rVV10 is typically 25 to 35% too narrow, by our tests."], "values": {"electron_mass_mₑ": 0.47, "electron_masses_by_direction_mₑ": {"in the ab plane": 0.48, "along c": 0.44}, "electron_density_of_states_mass_mₑ": 0.45, "effective_density_of_conduction_states_at_300_K_per_cm3": 7.6e+18, "conduction_bottom_at": "Γ", "distance_to_the_next_conduction_band_eV": 1.05, "hole_mass_mₑ": 4.7, "hole_masses_by_direction_mₑ": {"in the ab plane": 3.9, "along c": 7.9}, "hole_density_of_states_mass_mₑ": 3.6, "effective_density_of_valence_states_at_300_K_per_cm3": 1.7e+20, "valence_top_at": "zone-boundary point k = (0, 0, 1)", "distance_to_the_next_valence_band_eV": 0.06}, "structure": {"cell": {"a": 8.861, "c": 15.767}, "sites": [["Rb", "8h", 0.1498, 0.6498, 0], ["K", "4a", 0, 0, 0.25], ["Cd", "4b", 0, 0.5, 0.25], ["Br", "4c", 0, 0, 0], ["Br", "16l", 0.1621, 0.6621, 0.3513]], "relaxed_in": "r²SCAN+rVV10", "starting_structure": "a calculated one from the Alexandria database"}, "ground_state": {"method": "r²SCAN+rVV10", "program": "dft", "energy_above_hull_meV_per_atom": 48, "magnetic_order": "none"}, "run_times": {"this_property": ["r²SCAN+rVV10 single point with band energies, 5 runs (18 atoms, 16 k-points): from 11 s (bands at 18 k-points) to 46 s (bands at 320 k-points) on 16 vCPUs (Intel Xeon), summing to 2.4 min.", "BoltzTraP2, band interpolation and Boltzmann transport (18 atoms, 7 bands, 166 irreducible k-points): 5 s on 4 vCPUs (Intel Xeon).", "Together these used 38 vCPU-minutes."]}}